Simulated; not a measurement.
{"formula": "Ac2CdZrO6", "space_group": "P2_1/c", "property": "spin–orbit splittings at the band edges", "method": {"name": "r²SCAN with spin–orbit coupling", "program": "dft", "known_error": "In our tests on 11 semiconductors with no atom heavier than tellurium, r²SCAN's split-off energies were typically 5% under the measured ones (in Carrier and Wei, arXiv:cond-mat/0403409), while its gaps are usually too narrow, and its spin splittings have had only one test against measurement (Sakano et al., arXiv:1205.3005)."}, "notes": ["The bands, and so the gap, were made self-consistent with spin–orbit coupling, with no atom moved.", "The crystal has an inversion, which with time reversal keeps every level twofold, so no band's spins are split.", "Coordinates of k are in the reciprocal axes of the conventional cell.", "The remaining notes are on the crystal's structure and ground state.", "The gap in r²SCAN is typically 20 to 30% too narrow, by our tests."], "values": {"r²SCAN_gap_without_the_coupling_eV": 4.24, "r²SCAN_gap_with_the_coupling_eV": 4.23, "valence_top_at": "zone-boundary point k = (0.5, 0, 0)", "conduction_bottom_at": "Γ", "valence_spin_splitting_meV": 0, "valence_spin_splitting_coefficient_α_eV_Å": 0, "conduction_spin_splitting_meV": 0, "conduction_spin_splitting_coefficient_α_eV_Å": 0}, "structure": {"cell": {"a": 5.905, "b": 6.086, "c": 10.266, "beta": 124.9}, "sites": [["Cd", "2a", 0, 0, 0], ["Ac", "4e", 0.2361, 0.0496, 0.7483], ["Zr", "2d", 0.5, 0, 0.5], ["O", "4e", 0.1625, 0.1888, 0.4499], ["O", "4e", 0.2537, 0.716, 0.4407], ["O", "4e", 0.3664, 0.0412, 0.2629]], "relaxed_in": "r²SCAN", "starting_structure": "a calculated one from the Alexandria database"}, "ground_state": {"method": "r²SCAN", "program": "dft", "energy_above_hull_meV_per_atom": 0, "magnetic_order": "none"}, "notes_on_the_results": {"notes": ["Without the coupling, neither edge is a threefold level that lies clear of the other bands, so no split-off energy is given."]}, "run_times": {"this_property": ["r²SCAN+SOC single point with band energies (20 atoms, 36 k-points, with a search for the band edges over many further k-points): 14 min on 16 vCPUs (Intel Xeon)."]}}